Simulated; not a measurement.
{"formula": "LiBa2Ag3Sb4", "space_group": "P-4m2", "property": "plasma frequency and Fermi velocity", "method": {"name": "r²SCAN+rVV10", "program": "The DFT code and BoltzTraP2 26.3.1", "known_error": "In our tests on 28 metals, its plasma frequencies missed the measured ones by 13% in the median and were mostly too high, most of all in the magnets Fe and FeSn, at 1.7 and 2.6 times the measured."}, "notes": ["BoltzTraP2 interpolated the bands from 495 irreducible k-points. The sums over the Fermi surface are at 300 K, without spin–orbit coupling. The plasma frequency is Drude's, unscreened. All electrons are taken to have one mean free path λ, which isn't calculated. Correlations that make electrons heavier are left out."], "structure": {"cell": {"a": 4.773, "c": 11.726}, "sites": [["Li", "1a", 0, 0, 0], ["Ba", "2g", 0, 0.5, 0.2414], ["Ag", "1b", 0.5, 0.5, 0], ["Ag", "2g", 0, 0.5, 0.6366], ["Sb", "1c", 0.5, 0.5, 0.5], ["Sb", "1d", 0, 0, 0.5], ["Sb", "2g", 0, 0.5, 0.8693]], "relaxed_in": "r²SCAN+rVV10", "starting_structure": "a calculated one from the Alexandria database"}, "values": {"plasma_frequency_eV": 4.16, "rms_fermi_velocity_1e5_m_per_s": 7.55, "resistivity_times_mean_free_path_1e-16_ohm_m2": 23.5, "lowest_plasma_frequency_eV": 1.41, "highest_plasma_frequency_eV": 4.99, "resistivity_times_mean_free_path_along_best_axis_1e-16_ohm_m2": 16.7, "resistivity_times_mean_free_path_along_worst_axis_1e-16_ohm_m2": 126}, "ground_state": {"method": "r²SCAN+rVV10", "program": "dft", "energy_above_hull_meV_per_atom": 5, "magnetic_order": "none"}, "notes_on_the_results": {"notes": ["The plasma frequency is 4.99 eV in the ab plane and 1.41 along c, with a root mean square of 4.16. On their own k-mesh, these sums have 0.31 states per eV and atom at the Fermi level.", "The resistivity times λ is 16.7 × 10⁻¹⁶ Ω m² in the ab plane and 126 along c, with a harmonic mean of 23.5."]}, "run_times": {"this_property": ["r²SCAN+rVV10 single point with band energies, 7 runs (10 atoms, 192 k-points): from 11 s (bands at 40 k-points) to 76 s (bands at 320 k-points) on 16 vCPUs (Intel Xeon), summing to 4.9 min.", "BoltzTraP2, band interpolation and Boltzmann transport, 4 runs (10 atoms, 6 bands): from 5 s (40 irreducible k-points) to 9 s (495 irreducible k-points) on 4 vCPUs (AMD EPYC), summing to 25 s.", "Together these used 80 vCPU-minutes."]}}